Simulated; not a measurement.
{"formula": "SrZnSbF", "space_group": "P4/nmm", "property": "Seebeck coefficient against doping and temperature", "of": {"carriers": "electrons"}, "method": {"name": "Boltzmann equation at a constant relaxation time, on HSE06's bands with spin–orbit coupling", "program": "The DFT code and BoltzTraP2 26.3.1", "known_error": "In our tests on five undoped semimetals at 300 K, it had the wrong sign in two, and missed the measured coefficients by 8 to 79 μV/K, while it gave another, Fe₂VAl, a false gap of about 1 eV. In later tests with the DFT code on ScAs and WSi₂, whose bands overlap by over 1 eV, it had the right signs, and missed their small coefficients by up to 7 μV/K. In our tests on 16 doped crystals with gaps under 1 eV in r²SCAN, it missed 66 measured coefficients by 20 μV/K in the median, and nine in ten by under 70. Our tests had bands that were fitted to HSE06's levels at fewer k-points. Our checks add no k-points between the lines that a note describes, so a value can occasionally be off by several times what they show, above all where many bands cross near an edge, as in a supercell."}, "notes": ["The undoped values hang on the gap, and the coefficient above all on the assumption that electrons and holes have the same relaxation time. At 300 K they hold only for a perfect crystal, since a real one's defects can outnumber so few carriers.", "Each mass is that of one parabolic band with as many electrons and the same conductivity or Seebeck coefficient. Those are of the electrons alone, and count the undoped crystal's own among them.", "While one sign of carrier conducts, the coefficient depends on how the relaxation time changes with energy, and not on its length. The second set of values has scattering in proportion to the density of states, which in doped crystals missed measurements by more, nearly always falling short, and sometimes had the wrong sign.", "The highest power factor is sought among the dopings of 10¹⁷ to 10²¹ per cm³ that give the coefficient the carriers' own sign, and leave the Fermi level within 0.5 eV of the gap.", "Doping only moves the Fermi level in the static crystal's bands, which is crude at 10²¹ per cm³. Phonon drag and polarons are left out, and whether the crystal can be so doped or so heated isn't calculated.", "The remaining notes are on the crystal's structure and ground state.", "With spin–orbit coupling a gap in r²SCAN is usually too narrow, so it needn't be nearer the real one than the gap without."], "caution": "Some of these results are doubtful; see the notes after them.", "values": {"net_doping_per_cm3": [1e+18, 1e+19, 1e+20, 1e+21], "seebeck_coefficient_microvolt_per_K": {"300 K": [-375, -188, -41, null], "600 K": [-255, -251, -78, null], "900 K": [-104, -202, -108, null]}, "seebeck_coefficient_with_scattering_by_density_of_states_microvolt_per_K": {"300 K": [-327, -151, -32, null], "600 K": [-327, -228, -63, null], "900 K": [-241, -233, -87, null]}, "seebeck_coefficient_by_axis_microvolt_per_K": {"a": {"300 K": [-376, -188, -41, null], "600 K": [-254, -252, -78, null], "900 K": [-104, -202, -108, null]}, "c": {"300 K": [-319, -126, -6, null], "600 K": [-332, -185, -25, null], "900 K": [-242, -200, -52, null]}}, "conductivity_over_relaxation_time_1e18_per_ohm_m_s": {"300 K": [0.15, 1.4, 13, null], "600 K": [0.27, 1.4, 12, null], "900 K": [1.2, 1.8, 12, null]}, "conductivity_over_relaxation_time_by_axis_1e18_per_ohm_m_s": {"a": {"300 K": [0.22, 2.1, 19, null], "600 K": [0.4, 2.1, 18, null], "900 K": [1.7, 2.7, 17, null]}, "c": {"300 K": [0.0053, 0.042, 0.1, null], "600 K": [0.0049, 0.026, 0.098, null], "900 K": [0.013, 0.023, 0.09, null]}}, "undoped_seebeck_coefficient_microvolt_per_K": {"300 K": -217, "600 K": -132, "900 K": -83}, "undoped_seebeck_coefficient_with_scattering_by_density_of_states_microvolt_per_K": {"300 K": -482, "600 K": -299, "900 K": -238}, "undoped_seebeck_coefficient_by_axis_microvolt_per_K": {"a": {"300 K": -213, "600 K": -131, "900 K": -83}, "c": {"300 K": -665, "600 K": -361, "900 K": -246}}, "undoped_conductivity_over_relaxation_time_1e18_per_ohm_m_s": {"300 K": 0.0026, "600 K": 0.21, "900 K": 1.1}, "undoped_conductivity_over_relaxation_time_by_axis_1e18_per_ohm_m_s": {"a": {"300 K": 0.0039, "600 K": 0.31, "900 K": 1.7}, "c": {"300 K": 6.6e-05, "600 K": 0.0032, "900 K": 0.012}}, "undoped_carriers_of_each_sign_per_cm3": {"300 K": 1.2e+16, "600 K": 1e+18, "900 K": 6.1e+18}, "fermi_level_above_the_conduction_band_bottom_eV": {"300 K": [-0.04, 0.03, 0.2, null], "600 K": [-0.12, -0.02, 0.19, null], "900 K": [-0.12, -0.06, 0.18, null]}, "conductivity_mass_in_electron_masses": {"300 K": [0.19, 0.2, 0.22, null], "600 K": [0.21, 0.21, 0.23, null], "900 K": [0.22, 0.22, 0.24, null]}, "seebeck_mass_in_electron_masses": {"300 K": [0.4, 0.4, 0.29, null], "600 K": [0.36, 0.36, 0.29, null], "900 K": [0.33, 0.33, 0.29, null]}, "highest_power_factor_over_relaxation_time_1e10_W_per_m_K2_s": {"300 K": 5.3, "600 K": 11, "900 K": 15}, "doping_at_that_power_factor_per_cm3": {"300 K": 2e+19, "600 K": 3e+19, "900 K": 5e+19}, "seebeck_coefficient_at_that_power_factor_microvolt_per_K": {"300 K": -148, "600 K": -165, "900 K": -154}, "gap_of_these_bands_eV": 0.35}, "structure": {"origin_choice": 2, "cell": {"a": 4.296, "c": 9.467}, "sites": [["Sr", "2c", 0.25, 0.25, 0.3619], ["Zn", "2a", 0.75, 0.25, 0], ["Sb", "2c", 0.25, 0.25, 0.8227], ["F", "2b", 0.75, 0.25, 0.5]], "relaxed_in": "r²SCAN", "starting_structure": "a calculated one from the Materials Project"}, "ground_state": {"method": "r²SCAN", "program": "dft", "energy_above_hull_meV_per_atom": 0, "magnetic_order": "none"}, "notes_on_the_results": {"notes": ["HSE06's levels were calculated at every k-point. A rough fit to them, from r²SCAN's bands, served only to choose the first of those k-points.", "The bands have a gap of 0.35 eV, against next to no gap or overlap in r²SCAN with spin–orbit coupling. HSE06 was made self-consistent on a thin k-mesh, which can widen a narrow gap by about 0.05 eV.", "Within 0.3 eV of their bottom, the conduction bands have minima at Γ (one valley).", "The sums count the calculated bands' states within 1.2 eV of the band edges, with BoltzTraP2's limit on the Fermi function's argument (fd._FD_XMAX) set to 60. For the second set, our script finds the mean squared velocity at each energy in bins of 0.005 meV, on up to eight randomly shifted k-meshes.", "BoltzTraP2 interpolated the bands from 332 k-points that symmetry leaves distinct, and misses further points near the edges by about 1 meV. The crystal's lattice planes lie up to 9.5 Å apart, so each k-point near a band edge was put on a line of 12 across the zone, at right angles to those planes. As a check, the sums were repeated with lines of half as many, and with a Fourier series that is smoother from one line to the next, each time with other random shifts. That changes the given tables of Seebeck coefficients and conductivities by 3% or less, with a coefficient's size taken as at least 86 μV/K and at most 500.", "The undoped crystal's own electrons and holes change the coefficient by 10 μV/K or more up to 10¹⁸ per cm³ at 600 K and up to 10¹⁹ at 900 K, and the second set's often at heavier doping and lower temperature too. Those values hang on the gap, and on giving electrons and holes the same relaxation time.", "A null Seebeck coefficient at one doping is where the Fermi level would lie over 0.5 eV beyond the gap, which wasn't calculated.", "The values without an axis are for grains of all orientations side by side. It can conduct under 5% as well along c as it does at best, so the coefficient there is of little use, and a few carriers of the other sign can set it.", "The remaining notes are on the crystal's structure and ground state.", "In r²SCAN, a gap as narrow as this crystal's is often half the real one, or less."]}, "run_times": {"this_property": ["r²SCAN+SOC single point with band energies, 4 runs (8 atoms, 100 k-points): from 8 s (bands at 32 k-points) to 25 s (bands at 92 k-points) on 16 vCPUs (AMD EPYC), summing to 68 s.", "r²SCAN+SOC single point with band energies (8 atoms, 100 k-points, bands at 10 k-points): 21 s on 4 vCPUs (AMD EPYC).", "Gaussian-process model of a hybrid's correction to the bands, 3 runs: 1 to 2 s each on 4 vCPUs (AMD EPYC), summing to 4 s.", "HSE06+SOC single point with band energies, 6 runs (8 atoms, 32 k-points, light settings): from 88 s (bands at 7 k-points) to 20 min (bands at 110 k-points) on 16 vCPUs, summing to 60 min.", "BoltzTraP2, band interpolation and Boltzmann transport, 3 runs (8 atoms, 3 bands): from 10 s to 17 s (both of those: 332 irreducible k-points) on 4 vCPUs (AMD EPYC), summing to 43 s.", "BoltzTraP2, band interpolation and search for valleys (8 atoms, 3 bands, 203 irreducible k-points): 9 s on 4 vCPUs (AMD EPYC).", "Together these used 16 vCPU-hours."]}}